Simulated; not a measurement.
{"formula": "Sr5Se7", "space_group": "P-1", "property": "orbital make-up of the electronic states", "method": {"name": "r²SCAN+rVV10, with Löwdin's projections of the states", "program": "our DFT code", "known_error": "In our tests on 61 crystals, our DFT code and VASP agreed within 0.05 eV on a centre and 1 point on a share nine times in ten, but another choice of orbitals often changes a share by 10 to 60% of itself, and typically moves a centre by 0.1 eV, or by 0.3 for an early metal's d and 0.7 for a metal's p."}, "notes": ["Our DFT code projects the states on free atoms' orbitals, made orthogonal by Löwdin's method, and our own script averages over energy, so counts and shares are approximate.", "A shell's centre is the mean energy of the middle 80% of its filled states, over all its element's atoms, and its marks are the means around their 10% and 90% points. Its count includes its share of the bonds, so a formally empty shell has one too.", "Energies are from the valence-band top, and states are counted down to −17 eV. A shell may have gaps between its marks, so its centre is a mean and needn't be a level. Weight in a distant band can pull a mark far out, and the centre too.", "The shares of the highest filled and the lowest empty state are means over any states that are degenerate with them. Those within 0.3 eV can differ, since a flatter band nearby can outweigh that state.", "The rest of the states lies in shells that aren't named, such as most elements' outer s, or in no orbital, as between the atoms. Most metals' empty p shells aren't projected on, so their neighbours' counts and shares take in part of that weight.", "The empty d shell of Sr is projected on for the shares, and not for the counts.", "The d shell of Sr is wide enough to take in part of the neighbours' states, so its weight in the filled states can be too high.", "These states are calculated without spin–orbit coupling, which would split Se 4p.", "The remaining notes are on the crystal's structure and ground state.", "The gap in r²SCAN+rVV10 is typically 20 to 30% too narrow, by our tests."], "values": {"filled_shells": {"Se 4p": {"electrons_per_atom": 5.1, "centre_eV": -1.67, "lower_mark_eV": -3.6, "upper_mark_eV": -0.4}}, "shares_within_0.3_eV_of_the_valence_band_top_percent": {"Se 4p": 89, "Sr 4d": 8, "the rest": 3}, "shares_within_0.3_eV_of_the_conduction_band_bottom_percent": {"Se 4p": 71, "Sr 4d": 15, "the rest": 14}, "shares_of_the_highest_filled_state_percent": {"Se 4p": 94, "Sr 4d": 4, "the rest": 2}, "shares_of_the_lowest_empty_state_percent": {"Se 4p": 66, "Sr 4d": 22, "the rest": 12}}, "structure": {"cell": {"a": 4.536, "b": 8.583, "c": 10.202, "alpha": 84.48, "beta": 76.47, "gamma": 77.69}, "sites": [["Sr", "1a", 0, 0, 0], ["Sr", "2i", 0.0318, 0.2476, 0.5854], ["Sr", "2i", 0.3081, 0.5711, 0.8193], ["Se", "1h", 0.5, 0.5, 0.5], ["Se", "2i", 0.1223, 0.6612, 0.125], ["Se", "2i", 0.3299, 0.1635, 0.1624], ["Se", "2i", 0.3999, 0.0128, 0.3681]], "relaxed_in": "r²SCAN+rVV10", "starting_structure": "a calculated one from the Alexandria database"}, "ground_state": {"method": "r²SCAN+rVV10", "program": "our DFT code", "energy_above_hull_meV_per_atom": 121, "magnetic_order": "none"}, "run_times": {"this_property": ["Our DFT code, r²SCAN+rVV10 single point with density of states, 2 runs (12 atoms, 54 k-points, 546-point k-mesh for the density of states): 58 to 73 s each on 16 vCPUs (AMD EPYC).", "Of these, the runs added for the analysis of the shells (methods run: r²SCAN+rVV10) used 15 vCPU-minutes.", "Of these, the runs added for the analysis of the band edges (methods run: r²SCAN+rVV10) used 19 vCPU-minutes.", "A calculation may also rest on runs that weren't added for it."]}}